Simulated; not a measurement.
{"formula": "GaPO4", "space_group": "P3_121", "property": "phonon spectrum", "method": {"name": "harmonic phonons by finite displacements in r²SCAN", "program": "The DFT code for the forces and phonopy 4.13 for the interpolation, with our own scripts for the force constants and sums", "known_error": "In our tests of r²SCAN on insulators without moments, the highest optical frequency at Γ, without any longitudinal shift, was typically 1.3% from the measured one (91 crystals) and the entropy at 298 K 1.2% (62), with nine in ten within about 6 and 4%, but one soft polar mode was 30% too low."}, "notes": ["The force constants are from frozen waves at 8 distinct wavevectors, on a superlattice that is at least 16 Å across.", "The LO–TO splitting is from Born charges and ε∞ found by perturbation theory with r²SCAN.", "The optical frequencies at Γ are without the shift of the longitudinal modes.", "The sums over the modes are given whether or not the crystal survives to each temperature, and leave out anharmonicity and thermal expansion.", "An instability between the calculated wavevectors could be missed, as could a weak one to a uniform strain.", "The Debye temperature is that of a Debye spectrum with the same mean frequency, and can lie far from the usual one, which rests on the sound waves.", "The dispersion's lines are in the reciprocal axes of the conventional cell, and run from Γ up to the wave that doubles the primitive cell. A point with * is interpolated, which is least sure for the lowest branches, and can make a real mode imaginary. At ζ = 0 the longitudinal modes have their shift for that direction.", "The remaining notes are on the crystal's structure and ground state.", "The gap in r²SCAN is typically 20 to 30% too narrow, by our tests."], "structure": {"cell": {"a": 4.904, "c": 11.082}, "sites": [["Ga", "3a", 0.4561, 0, "1/3"], ["P", "3b", 0.4559, 0, "5/6"], ["O", "6c", 0.0886, 0.6808, 0.2746], ["O", "6c", 0.1343, 0.7259, 0.7951]], "relaxed_in": "r²SCAN", "starting_structure": "a measured one from the Crystallography Open Database"}, "values": {"has_imaginary_modes": false, "highest_frequency_cm-1": 1194, "optical_frequencies_at_gamma_cm-1": [53, 97, 97, 116, 116, 128, 143, 143, 144, 184, 185, 185, 205, 234, 234, 293, 298, 298, 362, 362, 370, 401, 401, 420, 425, 452, 452, 455, 468, 468, 598, 598, 600, 648, 656, 658, 658, 670, 670, 1040, 1043, 1043, 1053, 1053, 1053, 1057, 1063, 1064, 1064, 1188, 1188], "highest_longitudinal_frequency_at_gamma_cm-1": 1194, "frequencies_at_zone_boundary_cm-1": {"A": [40, 40, 47, 60, 76, 76, 112, 112, 123, 140, 153, 153, 182, 185, 185, 232, 232, 236, 291, 291, 312, 355, 371, 371, 394, 416, 416, 447, 447, 454, 459, 459, 472, 590, 613, 613, 657, 657, 658, 662, 662, 673, 1040, 1040, 1048, 1048, 1055, 1055, 1058, 1058, 1067, 1185, 1192, 1192], "M": [60, 70, 71, 95, 100, 113, 124, 125, 137, 152, 163, 163, 175, 180, 197, 197, 214, 225, 297, 312, 312, 356, 360, 375, 404, 406, 413, 423, 426, 427, 463, 471, 486, 596, 598, 613, 635, 656, 665, 667, 676, 687, 1045, 1047, 1052, 1056, 1056, 1061, 1067, 1071, 1076, 1143, 1170, 1183], "L": [73, 76, 81, 90, 91, 99, 113, 134, 138, 152, 168, 172, 174, 184, 190, 200, 206, 228, 297, 310, 318, 352, 364, 373, 402, 409, 411, 424, 426, 426, 465, 468, 488, 591, 604, 608, 640, 654, 659, 673, 675, 687, 1045, 1049, 1051, 1055, 1056, 1062, 1068, 1073, 1073, 1143, 1169, 1184]}, "dispersion_cm-1": {"(ζ, 0, 0)": {"ζ = 0": [0, 0, 0, 53, 97, 101, 116, 116, 128, 143, 144, 145, 184, 185, 190, 205, 234, 245, 293, 298, 299, 362, 370, 391, 401, 409, 420, 425, 452, 455, 459, 468, 469, 598, 600, 601, 648, 656, 658, 664, 670, 675, 1040, 1043, 1053, 1053, 1053, 1055, 1057, 1063, 1064, 1178, 1188, 1189], "ζ = 1/4*": [45, 62, 74, 80, 87, 108, 113, 124, 133, 145, 158, 165, 175, 180, 185, 199, 227, 230, 297, 305, 306, 364, 367, 379, 405, 406, 415, 426, 434, 436, 463, 471, 476, 594, 600, 608, 640, 652, 663, 670, 676, 678, 1045, 1046, 1050, 1053, 1058, 1062, 1063, 1065, 1068, 1164, 1172, 1187], "ζ = 1/2": [60, 70, 71, 95, 100, 113, 124, 125, 137, 152, 163, 163, 175, 180, 197, 197, 214, 225, 297, 312, 312, 356, 360, 375, 404, 406, 413, 423, 426, 427, 463, 471, 486, 596, 598, 613, 635, 656, 665, 667, 676, 687, 1045, 1047, 1052, 1056, 1056, 1061, 1067, 1071, 1076, 1143, 1170, 1183]}, "(ζ, ζ, 0)": {"ζ = 0": [0, 0, 0, 53, 97, 101, 116, 116, 128, 143, 144, 145, 184, 185, 190, 205, 234, 245, 293, 298, 299, 362, 370, 391, 401, 409, 420, 425, 452, 455, 459, 468, 469, 598, 600, 601, 648, 656, 658, 664, 670, 675, 1040, 1043, 1053, 1053, 1053, 1055, 1057, 1063, 1064, 1178, 1188, 1189], "ζ = 1/3": [74, 80, 80, 91, 107, 107, 136, 136, 147, 148, 148, 163, 169, 192, 193, 193, 212, 212, 298, 317, 317, 355, 355, 376, 404, 404, 414, 424, 426, 426, 469, 478, 478, 594, 594, 614, 645, 645, 668, 669, 681, 681, 1048, 1048, 1049, 1059, 1060, 1060, 1070, 1071, 1071, 1155, 1170, 1170], "ζ = 1/2": [60, 70, 71, 95, 100, 113, 124, 125, 137, 152, 163, 163, 175, 180, 197, 197, 214, 225, 297, 312, 312, 356, 360, 375, 404, 406, 413, 423, 426, 427, 463, 471, 486, 596, 598, 613, 635, 656, 665, 667, 676, 687, 1045, 1047, 1052, 1056, 1056, 1061, 1067, 1071, 1076, 1143, 1170, 1183]}, "(0, 0, ζ)": {"ζ = 0": [0, 0, 0, 53, 97, 97, 116, 116, 128, 143, 143, 144, 184, 185, 185, 233, 234, 234, 293, 298, 298, 362, 362, 375, 401, 401, 425, 444, 452, 452, 455, 468, 468, 598, 598, 619, 656, 658, 658, 659, 670, 670, 1040, 1043, 1043, 1053, 1053, 1053, 1057, 1064, 1064, 1188, 1188, 1194], "ζ = 1/4*": [22, 26, 40, 50, 80, 99, 110, 120, 121, 142, 147, 150, 182, 184, 186, 233, 233, 235, 292, 292, 307, 358, 367, 374, 396, 409, 422, 445, 449, 453, 456, 464, 471, 592, 606, 618, 657, 657, 658, 660, 666, 672, 1040, 1041, 1046, 1051, 1054, 1055, 1058, 1061, 1066, 1186, 1190, 1193], "ζ = 1/2": [40, 40, 47, 60, 76, 76, 112, 112, 123, 140, 153, 153, 182, 185, 185, 232, 232, 236, 291, 291, 312, 355, 371, 371, 394, 416, 416, 447, 447, 454, 459, 459, 472, 590, 613, 613, 657, 657, 658, 662, 662, 673, 1040, 1040, 1048, 1048, 1055, 1055, 1058, 1058, 1067, 1185, 1192, 1192]}}, "density_of_states": {"bin_width_cm-1": 100, "percent_of_modes": [9, 20, 6, 9, 17, 2, 14, 0, 0, 0, 17, 6]}, "mean_frequency_cm-1": 505, "mean_frequency_by_element_cm-1": {"Ga": 252, "P": 654, "O": 532}, "debye_temperature_of_the_mean_frequency_K": 969, "widest_gap_cm-1": 353, "branch_groups": [{"branches": 18, "range_cm-1": [0, 246], "kinetic_energy_percent": {"O": 56, "Ga": 33, "P": 11}}, {"branches": 3, "range_cm-1": [291, 326], "kinetic_energy_percent": {"O": 82, "Ga": 16}}, {"branches": 12, "range_cm-1": [344, 488], "kinetic_energy_percent": {"O": 75, "Ga": 14, "P": 11}}, {"branches": 3, "range_cm-1": [589, 619], "kinetic_energy_percent": {"O": 61, "P": 31}}, {"branches": 6, "range_cm-1": [635, 687], "kinetic_energy_percent": {"O": 65, "P": 26}}, {"branches": 9, "range_cm-1": [1040, 1076], "kinetic_energy_percent": {"O": 75, "P": 24}}, {"branches": 3, "range_cm-1": [1143, 1194], "kinetic_energy_percent": {"O": 65, "P": 35}}], "zero_point_energy_meV_per_atom": 94.0, "vibrational_free_energy_meV_per_atom": {"50 K": 94, "100 K": 92, "200 K": 84, "298 K": 69, "600 K": -5, "1000 K": -155}, "vibrational_entropy_J_per_K_mol_atoms": {"50 K": 1.4, "100 K": 4.7, "200 K": 11.3, "298 K": 16.9, "600 K": 30.0, "1000 K": 41.5}, "isochoric_heat_capacity_J_per_K_mol_atoms": {"50 K": 3.0, "100 K": 6.8, "200 K": 12.3, "298 K": 15.9, "600 K": 21.3, "1000 K": 23.4}, "isochoric_specific_heat_at_298_K_J_per_g_K": 0.579, "mean_on_site_force_constant_N_per_m": {"Ga": 395, "P": 1039, "O": 386}, "rms_displacement_along_one_axis_at_298_K_Å": {"Ga": 0.088, "P": 0.085, "O": 0.114}, "rms_displacement_along_one_axis_at_0_K_Å": {"Ga": 0.04, "P": 0.042, "O": 0.062}, "rms_displacement_by_axis_at_298_K_Å": {"Ga": {"c": 0.081, "perpendicular to c": 0.09}, "P": {"c": 0.079, "perpendicular to c": 0.088}, "O": {"c": 0.107, "perpendicular to c": 0.117}}}, "measured": ["Measured: heat capacity 92.4 J/(mol K) (alpha-quartz type, single crystal, 298 K).", "Measured: standard entropy 105 J/(mol K) (298 K).", "Measured: standard entropy 104 J/(mol K) (trigonal)."], "ground_state": {"method": "r²SCAN", "program": "dft", "energy_above_hull_meV_per_atom": 0, "magnetic_order": "none"}, "notes_on_the_results": {"notes": ["The zone's boundary is listed only where a wave doubles the cell. The softest mode there has 43% of its kinetic energy on Ga, 40% on O and 17% on P, and moves the atoms mostly perpendicular to c."]}, "run_times": {"this_property": ["r²SCAN single point, 21 runs (18 atoms, 72 k-points): 12 to 28 s each on 4 vCPUs (AMD EPYC), summing to 7.0 min.", "r²SCAN single point, 9 runs (36 atoms, 36 k-points): 16 to 18 s each on 16 vCPUs (AMD EPYC), summing to 2.5 min.", "r²SCAN single point, 139 runs: from 10 s (36 atoms, 36 k-points) to 55 s (108 atoms, 12 k-points) on 16 vCPUs (AMD EPYC), summing to 62 min.", "r²SCAN DFPT permittivity and Born charges with their ground state (18 atoms, 50 k-points, further k-points of its own for the field's response): 11 s on 16 vCPUs (AMD EPYC).", "phonopy, phonon spectrum and thermal properties from given force constants (18 atoms): 7 s on 4 vCPUs (AMD EPYC).", "phonopy, phonon density of states from given force constants (18 atoms): 4 s on 4 vCPUs (AMD EPYC).", "phonopy, phonon dispersion from given force constants (18 atoms): 2 s on 4 vCPUs (AMD EPYC).", "Together these used 18 vCPU-hours."]}}